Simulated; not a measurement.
{"step": "Ru(CH2CHCHCH2)* → Ru(CH2CHCCH2)* + H*", "face": "Ru(10-15)", "about": "Part of a network of reactions for the thermal atomic layer deposition of Ru on itself. The slab was cut from the crystal at rev-vdW-DF2's lattice (a = 2.711, c = 4.276 Å), and is 7.2 Å thick, with its lowest 50% of atoms held. It has narrow (0001) terraces, between steps of both close-packed sorts. In rev-vdW-DF2's tests of this slab with Cl, CO and an adatom, a finer k-mesh than the energies' moved an energy of adsorption by up to 0.01 eV (0.6%), a wider cell (where the site was the same) by 0.01 eV (0.6%), and more held layers by 0.13 eV (7.0%), where the percentages are of those energies' mean size.", "method": "Plane-wave PAW DFT in our DFT code. rev-vdW-DF2 made the structures and vibrations, from starts that learned potentials proposed, and r²SCAN+rVV10, optB88-vdW and RPBE are single points on those structures. optB88-vdW is close kin to rev-vdW-DF2, so their agreement shows little, and RPBE has no dispersion, so it binds large fragments too weakly. A star marks what is adsorbed. Each fragment is alone in its cell on a clean face, where a film that grows is crowded and rough. Energies are electronic, with no zero-point energy unless they say so. The slab is Ru80, with its lowest 40 atoms held, in a cell of 1.35 nm² by 25 Å, with a dipole correction. Its k-mesh is 2×2 shifted for structures and 3×3 for energies, which are extrapolated from a Gaussian smearing of 0.2 eV. Each energy had a search for lower electronic states. rev-vdW-DF2's also tested for a magnet, and the other methods have spin only where it found one. Wavenumbers are with the slab held still, so by the reduced mass the stretch of a bond to one of its atoms is too low, by up to about half where that atom is much the lighter. Reactants and products are each at their lowest found, and apart, from runs that aren't among those timed here. Atoms count as bonded within 1.22 times the sum of their covalent radii plus 0.1 Å, and hollows of different stacking aren't told apart.", "search": "The learned potential PET-MAD began 18 scans and 40 guesses with the bonds half made, and refined the lowest, which it also tried at 24 other places. Another learned potential climbed from 32 copies of the lowest tops. DFT tried 2 of the lowest paths, and a lower one may exist. Moves between sites and conformers are taken to be faster than the step. One calculator jumped between all these structures, which is the likely cause of any warning on its trajectory's energy.", "known_errors": ["Against 15 barriers of small molecules on Ru, Rh, Ir and NiAl, derived from measurements (three are those of functionals that match molecular beams, one of them RPBE), the mean absolute error was 0.41 eV (46% of the mean size) in rev-vdW-DF2, 0.50 (55%) in r²SCAN+rVV10, 0.35 (39%) in optB88-vdW and 0.16 (18%) in RPBE. On average rev-vdW-DF2 put the 7 from the gas 0.56 eV (77%) too low, the 5 splittings on the surface 0.29 eV (31%) too low and the 3 recombinations 0.28 eV (22%) too high. In rev-vdW-DF2, 29 differences between them of over 0.2 eV (0.87 on average) were 58% off, and 86% had the right sign. So rev-vdW-DF2 missed our pass mark (0.2 eV and 25%, with differences under 50% off and 85% right in sign). RPBE met it. Trends between faces are barely tested. No measured case had a halogen, a precursor or a large ligand, or was on Mo or a silicide.", "In all 26 whole reactions that were checked against tabulated enthalpies (of metal halides, carbonyls and RuO₄), all four methods put the way from the gaseous precursor to the film too far uphill, by a mean 1.6 to 1.9 eV a molecule (47% to 57% of the mean size). Their spread doesn't show this error, and how it's shared among the steps is unknown.", "A random 162 steps were searched again on PET-MAD alone, about three times as hard and from another seed. In rev-vdW-DF2 its top was over 0.1 eV lower (about 14% of a typical barrier) in 24, and that much higher in 11. Only 10 of the lower ones were converged saddles that lead to the products, and those were at most 0.5 eV lower.", "As a test of the program alone, VASP made r²SCAN+rVV10 single points on the same structures for 1099 steps of smaller fragments without spin. Its barriers differed from our DFT code's by a mean 0.004 eV (0.6% of their mean size), and by at most 0.03."], "outcome": "The top is a saddle that was converged on DFT's forces, with a negative curvature along its mode. DFT relaxations from its two sides gave the structures before and after it. Those could stop at 0.05 eV/Å, so either may be a shelf and no true minimum.", "top_above_the_reactants_eV": {"rev-vdW-DF2": 0.95, "r²SCAN+rVV10": 0.98, "optB88-vdW": 1.03, "RPBE": 1.01, "range": "0.08 eV, 8% of their mean size (0.08 eV without RPBE)"}, "reaction_energy_eV": {"rev-vdW-DF2": 0.14, "r²SCAN+rVV10": 0.09, "optB88-vdW": 0.2, "RPBE": 0.24, "range": "0.15 eV, 90% of their mean size (0.11 eV without RPBE)", "signs": "agree"}, "rates": {"about": "By transition-state theory, at kT/h over the highest in free energy of the top and the two sides, with no tunnelling, diffusion or count of equivalent paths. Where two fragments meet, a constant is per site, and is to be multiplied by both coverages. The adsorbate's atoms vibrate harmonically on a rigid slab, with imaginary modes and those under 50 cm⁻¹ raised to that, which understates the entropy of what is loosely bound.", "°C": [200, 300, 400], "forward": {"rev-vdW-DF2_zero_point_change_to_the_top_eV": -0.18, "rev-vdW-DF2_prefactor_over_the_top_at_300_°C_per_s": "4.7e+12", "log10_rate_constant_per_s": {"rev-vdW-DF2": [4.4, 5.9, 7.0], "r²SCAN+rVV10": [4.1, 5.6, 6.7], "optB88-vdW": [3.5, 5.1, 6.3], "RPBE": [3.7, 5.3, 6.5], "range": [0.9, 0.8, 0.7], "range_without_RPBE": [0.9, 0.8, 0.7]}}, "backward": {"rev-vdW-DF2_zero_point_change_to_the_top_eV": -0.03, "rev-vdW-DF2_prefactor_over_the_top_at_300_°C_per_s": "1.0e+13", "log10_rate_constant_per_s": {"rev-vdW-DF2": [4.7, 6.1, 7.2], "r²SCAN+rVV10": [3.8, 5.4, 6.6], "optB88-vdW": [4.4, 5.9, 7.0], "RPBE": [5.1, 6.5, 7.5], "range": [1.3, 1.1, 0.9], "range_without_RPBE": [0.9, 0.7, 0.6]}}}, "in_rev-vdW-DF2": {"apart": {"Ru(CH2CHCHCH2)*": "Ru to 5 Ru; C to 2 Ru (×2); C to 1 Ru (×2)", "Ru(CH2CHCCH2)*": "Ru to 5 Ru; C to 1 Ru (×2); C to 3 Ru", "H*": "H to 2 Ru"}, "along_the_path": {"before": {"eV_against_the_top_on_the_structures_mesh": -0.68, "parting_C5–H6_Å": 1.1, "bonded": "Ru to 5 Ru; C to 2 Ru; C to 1 Ru (×2)"}, "top": {"eV_against_the_top_on_the_structures_mesh": 0.0, "parting_C5–H6_Å": 1.54, "bonded": "Ru to 5 Ru; C to 1 Ru (×3); H to 1 Ru"}, "after": {"eV_against_the_top_on_the_structures_mesh": -0.67, "parting_C5–H6_Å": 3.05, "bonded": "Ru to 5 Ru; C to 2 Ru; C to 1 Ru (×2); H to 3 Ru; H to 1 Ru"}}, "at_the_top": {"bonds_to_the_slab_Å": {"Ru1–Ru(s)": [2.53, 2.53, 2.61, 2.72, 2.77], "C2–Ru(s)": [2.22], "C5–Ru(s)": [2.02], "H6–Ru(s)": [1.69], "C9–Ru(s)": [2.43]}, "own_bonds_Å": {"Ru1–C5": 2.32, "C2–C5": 1.48, "Ru1–C7": 2.16, "C5–C7": 1.42, "Ru1–C9": 2.2, "C7–C9": 1.45}, "bader_charge_e": -0.36, "bader_charges_e": {"Ru1": 0.22, "C2": -0.19, "C5": -0.23, "C7": -0.09, "C9": -0.22}, "work_function_eV": {"clean": 4.87, "with_it": 4.41}, "d_band_centre_of_the_bonded_atoms_when_clean_eV": -1.43, "largest_move_of_a_slab_atom_Å": 0.13, "wavenumbers_cm-1": "795i 97 110 122 152 172 188 310 340 379 469 485 518 554 681 717 784 850 918 980 1019 1047 1101 1203 1329 1352 1377 1785 2594 2900 2994 3042 3067", "structure_Å": "Ru1 0.00 0.00 0.61; C2 1.05 3.07 1.69; H3 1.62 3.59 2.49; H4 -0.01 3.35 1.69; C5 1.28 1.61 1.68; H6 2.79 1.43 1.44; C7 0.90 0.52 2.50; H8 0.22 0.66 3.34; C9 1.38 -0.80 2.12; H10 2.49 -0.88 1.96; H11 0.99 -1.66 2.68; Ru(s) -0.13 1.34 -1.54; Ru(s) 0.19 -1.51 -1.52; Ru(s) -2.17 -0.32 -0.66; Ru(s) 2.19 1.53 -0.13; Ru(s) 2.33 -1.21 -0.08; Ru(s) 1.87 4.15 -0.06"}}, "run_times": ["a search for a fragment's poses with the learned potential PET-MAD (91 atoms): 850 s on 16 vCPUs (AMD EPYC).", "a search for a step's saddles with the learned potential PET-MAD (91 atoms): 972 s on 16 vCPUs (Intel Xeon).", "rev-vdW-DF2 search for a saddle and its ends in our DFT code, with the learned potential PET-MAD choosing the steps (91 atoms): 1,303 s on 16 vCPUs (AMD EPYC).", "rev-vdW-DF2 relaxation of a slab in our DFT code (80 atoms): 45 s on 16 vCPUs (AMD EPYC).", "rev-vdW-DF2 single point on a slab in our DFT code, with a search for lower electronic states, 3 runs (80 to 91 atoms): 31 to 407 s each on 16 vCPUs (AMD EPYC).", "r²SCAN+rVV10 single point on a slab in our DFT code, with a search for lower electronic states, 2 runs (80 to 91 atoms): 170 to 501 s each on 16 vCPUs (AMD EPYC, Intel Xeon).", "optB88-vdW single point on a slab in our DFT code, with a search for lower electronic states, 2 runs (80 to 91 atoms): 45 to 133 s each on 16 vCPUs (AMD EPYC, Intel Xeon).", "RPBE single point on a slab in our DFT code, with a search for lower electronic states, 2 runs (80 to 91 atoms): 39 to 55 s each on 16 vCPUs (AMD EPYC).", "searches for saddles and their ends with a learned potential, and not DFT (91 atoms): 34 s on one shared H100.", "rev-vdW-DF2 force constants of an adsorbate by finite differences in our DFT code, 2 runs (91 atoms): 1,362 to 2,045 s each on 16 vCPUs (AMD EPYC, Intel Xeon)."]}